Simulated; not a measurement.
{"formula": "LiVTeO6", "space_group": "P-31c", "property": "Bader charges", "method": {"name": "r²SCAN, with Bader's analysis of the density", "program": "our DFT code", "known_error": "In our tests on over 100 crystals, our DFT code's and VASP's mean charges of an element differed by 0.01 e in the median, and by about 0.3 e at most, in perchlorates, where our DFT code's match a calculation with all the electrons."}, "notes": ["A Bader charge is not an oxidation state: in a salt it's usually smaller, and in an alloy it also counts how the atoms share the space.", "Our own script averages the atoms' charges, and gives any maximum of the density on a bond between two like atoms of a non-metal or metalloid to those atoms.", "The values leave out spin–orbit coupling.", "The remaining notes are on the crystal's structure and ground state.", "The gap in r²SCAN is typically 20 to 30% too narrow, by our tests."], "values": {"mean_charges_e": {"Li": 0.93, "V": 2.37, "Te": 3.43, "O": -1.12}, "mean_basin_volumes_Å3": {"Li": 3.7, "V": 6.2, "Te": 8.6, "O": 14.0}}, "structure": {"cell": {"a": 5.03, "c": 9.363}, "sites": [["Li", "2b", 0, 0, 0], ["V", "2c", "1/3", "2/3", 0.25], ["Te", "2d", "2/3", "1/3", 0.25], ["O", "12i", 0.0068, 0.3745, 0.1383]], "relaxed_in": "r²SCAN", "starting_structure": "a calculated one from the Alexandria database"}, "ground_state": {"method": "r²SCAN", "program": "our DFT code", "energy_above_hull_meV_per_atom": 66, "magnetic_order": "none"}, "run_times": {"this_property": ["Our DFT code, r²SCAN single point with Bader charges (18 atoms, 256 k-points): 40 s on 4 vCPUs (Intel Xeon)."]}}